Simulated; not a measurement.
{"material": "amorphous Ge₀.₉Zr₀.₁O₂ on monolayer WSe₂", "family": "amorphous insulators on monolayer channels", "design": {"channel": "WSe2", "host": "Ge", "guest": "Zr", "share": 0.1, "nitrogen": 0}, "what": "one periodic stack of amorphous Ge₀.₉Zr₀.₁O₂ and monolayer WSe₂, with two interfaces", "formula": "W12Zr4Ge40H8O92Se24", "method": "A stack is periodic, with one perfect trigonal prismatic sheet of 12 formula units between the two faces of a film of the insulator. The film was melted and quenched alone by the learned potential PET-MAD, with every mass set to 25 u, and four hydrogens on each face, which extra anions balance (two H₂O in an oxide). Restraints kept it within 21 Å, the anions apart, and each hydrogen on an anion near its face. That potential, with D3's dispersion, laid the sheet on the film and set the stack's height. Then r²SCAN+rVV10 relaxed its atoms for up to about eight steps at Γ, and r²SCAN at one other k-point lined up the sheet and the film's middle by the potentials at their atoms. The insulator's edges are medians over 6 cells of the glass alone, which PET-MAD quenched and r²SCAN relaxed. They are from PBE0 with 1/ε∞ of exact exchange, in one snapshot of PET-MAD's zero-point and 300 K vibrations. The sheet is cut from the 2H crystal, as r²SCAN+rVV10 relaxes that. Its edges are the free sheet's in HSE06, each moved as spin–orbit coupling moves r²SCAN's. The code is our DFT code, but for the crystal, the spin–orbit shifts and the glass's ε∞, which are VASP's.", "check_against_measurements": {"summary": "This method failed its check, against 20 barriers for holes by photoemission on MoS₂ and WS₂ of one or more layers. A change of insulator was 1.31 eV off (root mean square), where 0.5 was allowed and predicting no change gives 1.28. The values were 1.0 eV off, and the worst, one each of TiO₂ and ZnO, 2.5 eV. Three changes of channel on silica were 0.95 eV off, against 0.57. Six conduction edges by internal photoemission were from 0.4 eV too low to 1.4 eV too high. These figures are from before hydrogen was tethered to the anions in the melt. The channel's gap, which the barrier for electrons subtracts, is unchecked, as are the density, the permittivity and the bonds.", "properties": {}}, "caveats": ["The barriers rest on the dipoles of the film's faces, which the potential and the assumed amount of hydrogen set, and the standard errors leave that out. The potential feels no long-range field, and nothing keeps a film unpolarised. So a stack's barriers are for the film's middle, between faces whose own can differ by 2 eV. An insulator that is grown on a sheet may meet it quite differently, and its screening of the sheet's gap isn't included.", "A stack has a gap if r²SCAN gives it over 0.3 eV at its one k-point. The others are averaged in, and the mean is unsound if they are the majority.", "By our own rule, a cell is partly crystallised if its cations' strongest Bragg peak is over half a perfect crystal's. Glassy ones have 0.15 to 0.4 of it, and some lie between.", "The hybrid's gaps of these glasses can miss those of real films by about 2 eV either way. Silica's is 9.9 eV against a measured 8.9 (Afanas'ev and Stesmans, 2000).", "The quick quench leaves defects in some films, such as molecules of water, or silicon with under four anions."], "this_stack": {"electron_barrier_ev": -0.099, "hole_barrier_ev": 4.866, "r2scan_gap_at_one_k_point_ev": 1.166}, "mean_of_all_stacks": {"electron_barrier_ev": 0.016, "hole_barrier_ev": 4.746, "percent_with_a_gap": 100.0}, "partly_crystallised": false, "strongest_bragg_peak_of_the_cations": 0.197, "closest_pair_across_without_hydrogen": {"atoms": "Se–O", "angstrom": 3.0}, "hydrogens_on_no_anion": 0, "quench_ps": 13.8, "structure_from_learned_potential": {"lattice_angstrom": [[11.424, 0.0, 0.0], [-5.712, 9.894, 0.0], [0.0, 0.0, 28.527]], "sites_fractional": [["W", 0.188, 0.6706, 0.0532], ["Se", 0.8552, 0.3362, 0.9948], ["Se", 0.8544, 0.3375, 0.1115], ["W", 0.3542, 0.0036, 0.0532], ["Se", 0.022, 0.6709, 0.9945], ["Se", 0.0201, 0.669, 0.1109], ["W", 0.1894, 0.1712, 0.0538], ["Se", 0.8552, 0.838, 0.995], ["Se", 0.855, 0.8366, 0.1115], ["W", 0.3543, 0.504, 0.0533], ["Se", 0.0229, 0.1709, 0.9963], ["Se", 0.0217, 0.1712, 0.1118], ["W", 0.5203, 0.8374, 0.0534], ["Se", 0.188, 0.5042, 0.9952], ["Se", 0.188, 0.5042, 0.1118], ["W", 0.5207, 0.3369, 0.0528], ["Se", 0.1882, 0.0047, 0.9949], ["Se", 0.1881, 0.0039, 0.1114], ["W", 0.6881, 0.6705, 0.053], ["Se", 0.3536, 0.3372, 0.9948], ["Se", 0.356, 0.3384, 0.1117], ["W", 0.8548, 0.0039, 0.0537], ["Se", 0.521, 0.6708, 0.9951], ["Se", 0.5213, 0.6708, 0.1112], ["W", 0.6879, 0.1706, 0.0532], ["Se", 0.3544, 0.8372, 0.9948], ["Se", 0.3538, 0.8373, 0.1119], ["W", 0.8551, 0.503, 0.0524], ["Se", 0.5211, 0.17, 0.9947], ["Se", 0.521, 0.1708, 0.1114], ["W", 0.022, 0.8371, 0.0532], ["Se", 0.6877, 0.5038, 0.9944], ["Se", 0.6888, 0.503, 0.1103], ["W", 0.0216, 0.3378, 0.0534], ["Se", 0.6881, 0.0034, 0.9954], ["Se", 0.6876, 0.004, 0.1117], ["Ge", 0.7244, 0.8584, 0.5671], ["Zr", 0.0619, 0.0159, 0.6106], ["Ge", 0.2299, 0.2105, 0.3703], ["O", 0.2401, 0.0851, 0.4011], ["Ge", 0.8467, 0.3684, 0.442], ["Ge", 0.5172, 0.3218, 0.3296], ["Ge", 0.3863, 0.7814, 0.8262], ["O", 0.4954, 0.7213, 0.366], ["O", 0.0158, 0.4775, 0.8262], ["O", 0.6114, 0.9288, 0.5686], ["O", 0.5539, 0.5077, 0.8225], ["O", 0.3955, 0.3439, 0.3585], ["Ge", 0.0499, 0.4477, 0.7035], ["Ge", 0.6385, 0.0649, 0.7889], ["O", 0.4716, 0.1962, 0.6812], ["O", 0.6076, 0.5726, 0.203], ["O", 0.2782, 0.4839, 0.8141], ["O", 0.2076, 0.4569, 0.7105], ["O", 0.1175, 0.4313, 0.341], ["Ge", 0.3203, 0.0797, 0.4527], ["O", 0.8685, 0.3767, 0.2971], ["Ge", 0.1418, 0.4093, 0.4008], ["O", 0.0097, 0.2313, 0.8127], ["O", 0.6768, 0.4372, 0.3501], ["O", 0.3775, 0.2311, 0.8488], ["O", 0.0836, 0.8823, 0.2899], ["O", 0.4813, 0.616, 0.7475], ["O", 0.7532, 0.4216, 0.7058], ["O", 0.9622, 0.9759, 0.7576], ["O", 0.9923, 0.7587, 0.5434], ["O", 0.8026, 0.3241, 0.4985], ["Ge", 0.7919, 0.577, 0.3817], ["Ge", 0.7596, 0.0141, 0.3621], ["O", 0.6334, 0.5375, 0.6519], ["O", 0.7975, 0.9621, 0.4145], ["Ge", 0.0284, 0.6981, 0.5967], ["O", 0.5482, 0.7565, 0.4615], ["O", 0.7419, 0.8865, 0.3227], ["O", 0.1262, 0.8516, 0.6221], ["O", 0.155, 0.3915, 0.5742], ["Ge", 0.902, 0.6369, 0.491], ["O", 0.4237, 0.951, 0.6197], ["O", 0.5418, 0.169, 0.5541], ["O", 0.5303, 0.3591, 0.269], ["O", 0.3611, 0.678, 0.5966], ["Ge", 0.43, 0.8468, 0.5782], ["Ge", 0.4408, 0.3263, 0.7993], ["O", 0.3078, 0.8894, 0.7077], ["O", 0.8706, 0.7278, 0.7055], ["O", 0.8901, 0.1666, 0.3435], ["O", 0.1445, 0.1539, 0.8896], ["O", 0.2961, 0.3548, 0.2381], ["Ge", 0.8425, 0.9387, 0.8013], ["Ge", 0.0156, 0.1912, 0.8728], ["O", 0.0842, 0.5904, 0.5799], ["O", 0.0715, 0.0307, 0.5379], ["O", 0.9383, 0.6284, 0.3488], ["O", 0.8247, 0.519, 0.4357], ["O", 0.7404, 0.2643, 0.3981], ["O", 0.6203, 0.6857, 0.5673], ["Ge", 0.4093, 0.2057, 0.5552], ["O", 0.5674, 0.3043, 0.7768], ["O", 0.8576, 0.9034, 0.6057], ["O", 0.3048, 0.5199, 0.4194], ["Ge", 0.6388, 0.722, 0.346], ["O", 0.7518, 0.212, 0.821], ["O", 0.9225, 0.7877, 0.4637], ["O", 0.0107, 0.4066, 0.4319], ["O", 0.1219, 0.9957, 0.6835], ["O", 0.082, 0.6302, 0.2683], ["O", 0.075, 0.8282, 0.2038], ["O", 0.2649, 0.679, 0.8701], ["O", 0.3385, 0.3344, 0.7562], ["O", 0.4743, 0.0926, 0.4376], ["O", 0.5133, 0.7404, 0.8379], ["O", 0.3169, 0.7713, 0.4307], ["Ge", 0.5759, 0.1312, 0.3884], ["Ge", 0.3148, 0.4755, 0.7553], ["O", 0.6677, 0.0471, 0.4779], ["O", 0.9866, 0.3853, 0.6488], ["O", 0.6257, 0.1267, 0.7343], ["O", 0.0558, 0.6393, 0.4787], ["Ge", 0.2333, 0.7331, 0.4859], ["O", 0.8636, 0.5934, 0.6198], ["Ge", 0.9195, 0.3146, 0.8012], ["Ge", 0.6969, 0.9157, 0.4652], ["Ge", 0.0485, 0.9019, 0.5027], ["O", 0.6006, 0.0024, 0.3671], ["Ge", 0.1679, 0.5036, 0.8531], ["O", 0.7632, 0.5402, 0.5253], ["O", 0.0901, 0.0832, 0.2218], ["Ge", 0.012, 0.9144, 0.239], ["O", 0.9026, 0.9989, 0.8565], ["Ge", 0.0134, 0.879, 0.7259], ["O", 0.1353, 0.2537, 0.4066], ["O", 0.7508, 0.7559, 0.8011], ["Ge", 0.7839, 0.5724, 0.6771], ["O", 0.8123, 0.5714, 0.2575], ["Ge", 0.2171, 0.5611, 0.5648], ["O", 0.0568, 0.1752, 0.6306], ["O", 0.7116, 0.964, 0.7791], ["O", 0.3481, 0.1941, 0.4971], ["O", 0.1245, 0.3744, 0.8932], ["Ge", 0.9745, 0.3123, 0.3099], ["Zr", 0.7006, 0.1551, 0.5363], ["Ge", 0.4153, 0.6941, 0.4209], ["O", 0.7956, 0.9102, 0.5109], ["O", 0.2812, 0.7087, 0.777], ["Zr", 0.3239, 0.0145, 0.6574], ["O", 0.596, 0.6128, 0.2992], ["Ge", 0.5774, 0.6722, 0.7984], ["O", 0.8576, 0.1997, 0.5771], ["O", 0.3275, 0.8793, 0.2507], ["Ge", 0.1525, 0.8018, 0.2545], ["Zr", 0.6507, 0.5362, 0.5809], ["Ge", 0.1902, 0.757, 0.7398], ["O", 0.836, 0.843, 0.2377], ["O", 0.1981, 0.9204, 0.4751], ["O", 0.2855, 0.1117, 0.5983], ["O", 0.7266, 0.6838, 0.389], ["O", 0.9246, 0.3336, 0.7409], ["O", 0.8816, 0.1734, 0.9095], ["O", 0.4986, 0.1632, 0.3401], ["O", 0.0774, 0.613, 0.7068], ["O", 0.3379, 0.8548, 0.5292], ["Ge", 0.148, 0.2218, 0.2599], ["Ge", 0.6045, 0.266, 0.7202], ["Ge", 0.9216, 0.5488, 0.2942], ["O", 0.0261, 0.272, 0.2579], ["O", 0.48, 0.3752, 0.5682], ["O", 0.2545, 0.5963, 0.5055], ["Ge", 0.6444, 0.5334, 0.2578], ["O", 0.0913, 0.8185, 0.7653], ["O", 0.1524, 0.1569, 0.3155], ["O", 0.481, 0.9601, 0.8192], ["Ge", 0.0094, 0.2852, 0.6075], ["H", 0.805, 0.8718, 0.2651], ["H", 0.3697, 0.9262, 0.2795], ["H", 0.3739, 0.3441, 0.2445], ["H", 0.6704, 0.6681, 0.1984], ["H", 0.2908, 0.2182, 0.8616], ["H", 0.6431, 0.5199, 0.8279], ["H", 0.105, 0.0585, 0.8832], ["H", 0.8073, 0.0845, 0.9026]]}, "structure_after_r2scan": {"lattice_angstrom": [[11.424, 0.0, 0.0], [-5.712, 9.894, 0.0], [0.0, 0.0, 28.527]], "sites_fractional": [["W", 0.2412, 0.6994, 0.0524], ["Se", 0.9077, 0.3662, 0.9938], ["Se", 0.9076, 0.3666, 0.1113], ["W", 0.4071, 0.0328, 0.0526], ["Se", 0.0744, 0.6993, 0.9937], ["Se", 0.0745, 0.6986, 0.1106], ["W", 0.2406, 0.1992, 0.0526], ["Se", 0.9078, 0.8669, 0.9939], ["Se", 0.9075, 0.8663, 0.1108], ["W", 0.4066, 0.5316, 0.0525], ["Se", 0.0742, 0.2, 0.9946], ["Se", 0.0744, 0.2001, 0.1113], ["W", 0.5729, 0.8661, 0.0529], ["Se", 0.2407, 0.5328, 0.9939], ["Se", 0.2409, 0.5329, 0.1113], ["W", 0.5736, 0.3663, 0.0524], ["Se", 0.2406, 0.0327, 0.9939], ["Se", 0.2403, 0.0324, 0.1113], ["W", 0.7411, 0.6996, 0.0524], ["Se", 0.4065, 0.3655, 0.9937], ["Se", 0.4066, 0.365, 0.1111], ["W", 0.9074, 0.0332, 0.0528], ["Se", 0.5735, 0.6994, 0.9941], ["Se", 0.5737, 0.6994, 0.1105], ["W", 0.7411, 0.2002, 0.0527], ["Se", 0.4074, 0.8664, 0.9939], ["Se", 0.4064, 0.8661, 0.1113], ["W", 0.9076, 0.5324, 0.0523], ["Se", 0.5741, 0.1995, 0.994], ["Se", 0.574, 0.2, 0.111], ["W", 0.0743, 0.8659, 0.0526], ["Se", 0.7407, 0.5328, 0.9938], ["Se", 0.7414, 0.5329, 0.1108], ["W", 0.074, 0.3667, 0.0526], ["Se", 0.739, 0.0315, 0.995], ["Se", 0.7406, 0.0331, 0.1114], ["Ge", 0.7139, 0.8536, 0.5671], ["Zr", 0.0519, 0.0101, 0.611], ["Ge", 0.2174, 0.2011, 0.3708], ["O", 0.2245, 0.0761, 0.4035], ["Ge", 0.8352, 0.36, 0.4436], ["Ge", 0.5024, 0.3128, 0.3319], ["Ge", 0.3804, 0.7814, 0.8264], ["O", 0.4841, 0.7104, 0.3673], ["O", 0.0104, 0.4764, 0.8305], ["O", 0.6017, 0.9245, 0.5698], ["O", 0.5362, 0.5046, 0.8261], ["O", 0.3833, 0.3361, 0.3625], ["Ge", 0.043, 0.4446, 0.7054], ["Ge", 0.6331, 0.066, 0.79], ["O", 0.4656, 0.1967, 0.6815], ["O", 0.5569, 0.5283, 0.2025], ["O", 0.2746, 0.4924, 0.8137], ["O", 0.1982, 0.4475, 0.7113], ["O", 0.0897, 0.433, 0.3479], ["Ge", 0.312, 0.0741, 0.4533], ["O", 0.851, 0.3635, 0.2958], ["Ge", 0.1264, 0.4011, 0.4046], ["O", 0.0067, 0.2329, 0.8124], ["O", 0.6606, 0.4215, 0.3546], ["O", 0.3834, 0.2291, 0.8522], ["O", 0.0257, 0.8488, 0.288], ["O", 0.4747, 0.6029, 0.7475], ["O", 0.7461, 0.4196, 0.7037], ["O", 0.9529, 0.9737, 0.7562], ["O", 0.9861, 0.7527, 0.5431], ["O", 0.7817, 0.3181, 0.4997], ["Ge", 0.7812, 0.5678, 0.3811], ["Ge", 0.7492, 0.005, 0.3617], ["O", 0.6252, 0.5378, 0.6511], ["O", 0.7888, 0.9576, 0.4149], ["Ge", 0.0196, 0.6934, 0.5973], ["O", 0.5386, 0.7502, 0.4626], ["O", 0.7286, 0.8756, 0.323], ["O", 0.1167, 0.8471, 0.6224], ["O", 0.1454, 0.3872, 0.5763], ["Ge", 0.8946, 0.6321, 0.4904], ["O", 0.4155, 0.9487, 0.6207], ["O", 0.5296, 0.1623, 0.5556], ["O", 0.5092, 0.343, 0.2717], ["O", 0.3503, 0.6744, 0.5988], ["Ge", 0.4203, 0.8425, 0.5797], ["Ge", 0.4356, 0.3233, 0.8023], ["O", 0.3001, 0.8912, 0.7084], ["O", 0.8648, 0.7286, 0.7023], ["O", 0.8809, 0.1543, 0.3409], ["O", 0.1434, 0.1474, 0.8862], ["O", 0.2619, 0.2841, 0.225], ["Ge", 0.8342, 0.9375, 0.8007], ["Ge", 0.0167, 0.1904, 0.8725], ["O", 0.0733, 0.5836, 0.5811], ["O", 0.062, 0.0249, 0.5381], ["O", 0.9226, 0.6116, 0.3471], ["O", 0.8202, 0.5146, 0.4356], ["O", 0.7345, 0.2551, 0.399], ["O", 0.6076, 0.6812, 0.5668], ["Ge", 0.3989, 0.201, 0.5557], ["O", 0.565, 0.3123, 0.7763], ["O", 0.8474, 0.8969, 0.6053], ["O", 0.2911, 0.5113, 0.4219], ["Ge", 0.6265, 0.711, 0.3456], ["O", 0.7448, 0.2124, 0.8223], ["O", 0.9158, 0.7841, 0.4638], ["O", 0.9972, 0.3853, 0.4409], ["O", 0.1151, 0.9939, 0.6833], ["O", 0.0567, 0.6201, 0.2634], ["O", 0.0427, 0.8237, 0.2013], ["O", 0.2619, 0.6805, 0.8706], ["O", 0.3253, 0.3236, 0.7606], ["O", 0.4671, 0.0894, 0.439], ["O", 0.5115, 0.7458, 0.836], ["O", 0.3093, 0.7657, 0.432], ["Ge", 0.5673, 0.1246, 0.3891], ["Ge", 0.3058, 0.4671, 0.7565], ["O", 0.6572, 0.0411, 0.4787], ["O", 0.9748, 0.377, 0.6513], ["O", 0.6179, 0.1273, 0.7352], ["O", 0.0481, 0.6327, 0.479], ["Ge", 0.2252, 0.7287, 0.4869], ["O", 0.8535, 0.5882, 0.6189], ["Ge", 0.9143, 0.3155, 0.8046], ["Ge", 0.6866, 0.9101, 0.4651], ["Ge", 0.0411, 0.8966, 0.5031], ["O", 0.5914, 0.9947, 0.369], ["Ge", 0.1656, 0.5039, 0.8555], ["O", 0.7535, 0.5389, 0.5244], ["O", 0.9985, 0.0488, 0.2315], ["Ge", 0.9533, 0.8806, 0.2372], ["O", 0.8975, 0.9978, 0.8553], ["Ge", 0.0049, 0.8768, 0.7256], ["O", 0.1192, 0.2448, 0.4047], ["O", 0.7426, 0.7549, 0.7994], ["Ge", 0.7752, 0.5704, 0.6763], ["O", 0.7853, 0.5528, 0.2566], ["Ge", 0.2079, 0.5567, 0.5664], ["O", 0.0442, 0.1679, 0.6307], ["O", 0.7092, 0.9695, 0.7773], ["O", 0.338, 0.1887, 0.4976], ["O", 0.1313, 0.3721, 0.8929], ["Ge", 0.9633, 0.3095, 0.3121], ["Zr", 0.6885, 0.1485, 0.5371], ["Ge", 0.4049, 0.6853, 0.4219], ["O", 0.7852, 0.9056, 0.5111], ["O", 0.2759, 0.7106, 0.7767], ["Zr", 0.3174, 0.0154, 0.6584], ["O", 0.5746, 0.5943, 0.3008], ["Ge", 0.5691, 0.6675, 0.7985], ["O", 0.8479, 0.1971, 0.5776], ["O", 0.2907, 0.8668, 0.2544], ["Ge", 0.1163, 0.7913, 0.2518], ["Zr", 0.641, 0.5332, 0.5804], ["Ge", 0.1834, 0.7554, 0.7398], ["O", 0.7766, 0.7869, 0.2303], ["O", 0.1918, 0.914, 0.4765], ["O", 0.2752, 0.1079, 0.5986], ["O", 0.7182, 0.6766, 0.3884], ["O", 0.9171, 0.3409, 0.7442], ["O", 0.8855, 0.1803, 0.9079], ["O", 0.4852, 0.1545, 0.3425], ["O", 0.0766, 0.6128, 0.705], ["O", 0.3288, 0.8501, 0.5306], ["Ge", 0.1209, 0.1948, 0.2604], ["Ge", 0.5982, 0.2667, 0.7209], ["Ge", 0.9002, 0.5346, 0.2914], ["O", 0.042, 0.2921, 0.263], ["O", 0.4706, 0.3707, 0.5683], ["O", 0.2468, 0.5925, 0.5074], ["Ge", 0.618, 0.5169, 0.2564], ["O", 0.0804, 0.8133, 0.7644], ["O", 0.1512, 0.1422, 0.3151], ["O", 0.4745, 0.9603, 0.8189], ["Ge", 0.9984, 0.2805, 0.6089], ["H", 0.7365, 0.8387, 0.2419], ["H", 0.3374, 0.9637, 0.2506], ["H", 0.3451, 0.2902, 0.2366], ["H", 0.602, 0.6212, 0.1917], ["H", 0.2932, 0.2086, 0.865], ["H", 0.5986, 0.5147, 0.851], ["H", 0.0991, 0.0502, 0.8826], ["H", 0.8081, 0.0909, 0.9038]]}, "definitions": "The barrier for holes is the channel's valence edge less the insulator's, and that for electrons is the insulator's conduction edge less the channel's. By our own rule, the glass's valence edge passes over one filled level for every 20 anions, which in oxides usually puts it 0.2 to 0.7 eV under the highest, and with nitrogen can put it further. Its conduction edge passes over up to as many empty levels that are spread over fewer than ten atoms.", "run_times": ["r²SCAN and HSE06 on the channel in our DFT code, 2 runs (3 to 12 atoms): 24 to 45 s each on 16 vCPUs (AMD EPYC, Intel Xeon).", "melt, quench and vibrations of the glass with PET-MAD, 6 runs (114 atoms): 2,086 to 2,244 s each on 4 vCPUs (AMD EPYC).", "r²SCAN relaxation of the glass in our DFT code, 6 runs (114 atoms): 181 to 609 s each on 16 vCPUs (AMD EPYC, Intel Xeon).", "levels of the glass in our DFT code, once with HSE06 and twice with dielectric-dependent PBE0, 6 runs (114 atoms): 412 to 1,887 s each on 16 vCPUs (AMD EPYC, Intel Xeon).", "melt and quench of the film with PET-MAD, 16 runs (144 atoms): 1,118 to 3,330 s each on 4 vCPUs (AMD EPYC, Intel Xeon).", "relaxation of the sheet on the film with PET-MAD and D3, 16 runs (180 atoms): 287 to 1,591 s each on 4 vCPUs (AMD EPYC, Intel Xeon).", "r²SCAN+rVV10 relaxation of the stack in our DFT code, 16 runs (180 atoms): 99 to 253 s each on 16 vCPUs (AMD EPYC, Intel Xeon)."]}